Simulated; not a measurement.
{"formula": "CuSbAsO6", "space_group": "C2/c", "property": "magnetic ground state among collinear orders", "method": {"name": "r²SCAN+U (U = 3 eV on Cu)", "program": "dft", "known_error": "It can choose the wrong order, or give one to a crystal that really has none, and on three antiferromagnets of divalent Cu in our tests, r²SCAN with a U made the strongest coupling 1.3 to 1.9 times the measured one. Its competing phases and elements may have used any of our builds. Put on one zero, their energies agreed within 0.13 meV per atom in nine of ten, but about one magnetic run in fifty ended in another state."}, "notes": ["The moments are spins alone, and a site's is that within a sphere whose radius is about 0.4 of its atom's shortest bond.", "A label such as O3 counts that element's sites, in the structure's order.", "The values with spin–orbit coupling rest on a further run, with no atom moved and the spins started along c. All the others leave it out.", "In our tests on ten oxides and oxychlorides of divalent Cu, the gap in r²SCAN with a U missed measured ones by 0.4 eV on average, and was from 1.0 too narrow to 0.4 too wide.", "With a U, an order of the d orbitals can distort a crystal far more than it really does."], "caution": "Some of these results are doubtful; see the notes after them.", "structure": {"cell": {"a": 4.933, "b": 8.784, "c": 8.988, "beta": 90.25}, "sites": [["Cu", "4a", 0, 0, 0], ["Sb", "4e", 0, 0.3076, 0.25], ["As", "4e", 0, 0.6381, 0.25], ["O", "8f", 0.1469, 0.485, 0.3634], ["O", "8f", 0.1651, 0.2172, 0.8623], ["O", "8f", 0.1899, 0.1475, 0.3697]], "relaxed_in": "r²SCAN+U (U = 3 eV on Cu)", "starting_structure": "a calculated one from the Alexandria database"}, "values": {"magnetic_order": "antiferromagnetic", "kind_of_order_is_decided_in_this_method": true, "net_moment_μB_per_formula_unit": 0.0, "site_moments_μB": {"Cu": [0.76, -0.76], "O3": [0.05, -0.05], "O1": [0.03, -0.03]}, "with_spin_orbit": {"sizes_of_spin_moments_μB": {"Cu": 0.76}}, "without_it_on_the_same_k_points": {"sizes_of_spin_moments_μB": {"Cu": 0.76}}, "list_of_orders": [{"order": "the ground state's order (spins opposed in all of the Cu–Cu pairs at 4.49 Å, none at 4.93 Å and all at 5.04 Å)", "energy_meV_per_magnetic_atom": -3.7}, {"order": "spins opposed in none of the Cu–Cu pairs at 4.49 Å, all at 4.93 Å and half at 5.04 Å", "energy_meV_per_magnetic_atom": -3.1}, {"order": "spins opposed in all of the Cu–Cu pairs at 4.49 Å, none at 4.93 Å and none at 5.04 Å", "energy_meV_per_magnetic_atom": -3.0}, {"order": "spins opposed in half of the Cu–Cu pairs at 4.49 Å, none at 4.93 Å and all at 5.04 Å", "energy_meV_per_magnetic_atom": -1.9}, {"order": "parallel spins", "energy_meV_per_magnetic_atom": 0}]}, "ground_state": {"method": "r²SCAN+U", "program": "dft", "energy_above_hull_meV_per_atom": 58}, "notes_on_the_results": {"notes": ["By their coarse meshes of k-points, the list's energies can be several meV off.", "The crystal's relaxation began in space group P-31c with 18 atoms in the primitive cell, and didn't keep that symmetry.", "Spins are opposed in all of the Cu–Cu pairs at 4.49 Å and in none at 4.93 Å. The spins form alternating (011) layers, 3.1 Å apart.", "This is the lowest state found from ten collinear starts. The list's distances and energies, per Cu, are from rougher runs with fewer k-points, on the structure relaxed from parallel spins. With the full k-points, and relaxed only where that promised a gain, this state lies 3.6 meV per Cu below parallel spins. Relaxing this order promised next to no gain, so its structure is the one to which the parallel start relaxed. The list leaves out further states, from −1.6 up.", "The electrons with a U may settle in several states, and this is the lowest that a search found in this cell. The orbitals with a U have less symmetry than the starting structure, and the atoms were free to follow. A run that starts from free atoms' orbitals, with high parallel spins, ends instead in a metal. That lies 39 meV per atom above the lowest state that a search of the orbitals finds, with both on a starting guess that a learned potential had relaxed and DFT hadn't."]}}